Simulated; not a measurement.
{"formula": "SrBi2ScO6", "space_group": "R3", "property": "magnetic ground state among collinear orders", "method": {"name": "r²SCAN", "program": "dft", "known_error": "On oxides and halides that come out as metals without a U in our tests, it told rightly whether a magnet has a net moment or is an antiferromagnet in 25 of 44, and gave moments to 32 of 38 that have no magnetic order. Its competing phases and elements may have used any of our builds. Put on one zero, their energies agreed within 0.13 meV per atom in nine of ten, but about one magnetic run in fifty ended in another state."}, "notes": ["The moments are spins alone, and a site's is that within a sphere whose radius is about 0.4 of its atom's shortest bond.", "A label such as Bi1 counts that element's sites, in the structure's order.", "The values with spin–orbit coupling rest on a further run, with no atom moved and the spins started along c. All the others leave it out.", "The polarisation is averaged over about 0.1 eV.", "Without a U, r²SCAN can turn an insulating oxide or halide with moments into a metal.", "r²SCAN can give a metal moments that are too large, or that the real one lacks, and can choose the wrong order."], "caution": "Some of these results are doubtful; see the notes after them.", "values": {"magnetic_order": "ferromagnetic", "kind_of_order_is_decided_in_this_method": false, "net_moment_μB_per_formula_unit": 0.97, "magnetisation_T": 0.075, "site_moments_μB": {"Bi1": 0.11, "O1": 0.1, "O2": 0.15}, "spin_polarisation_at_fermi_level_percent": 34, "with_spin_orbit": {"sizes_of_spin_moments_μB": {"O": 0.13}, "net_spin_moment_μB_per_formula_unit": 0.97}, "without_it_on_the_same_k_points": {"sizes_of_spin_moments_μB": {"O": 0.13}, "net_spin_moment_μB_per_formula_unit": 0.98}, "list_of_orders": [{"order": "parallel spins", "energy_meV_per_magnetic_atom": 0}, {"order": "spins opposed in 2/3 of the O2–O2 pairs at 2.75 Å (0.2 μB on only 1/3 of the O)", "energy_meV_per_magnetic_atom": 1.0}, {"order": "no moments", "energy_meV_per_magnetic_atom": 10.0}]}, "structure": {"cell": {"a": 5.852, "c": 15.33}, "sites": [["Sr", "3a", 0, 0, 0], ["Bi", "3a", 0, 0, 0.2193], ["Bi", "3a", 0, 0, 0.7286], ["Sc", "3a", 0, 0, 0.5173], ["O", "9b", 0.0124, 0.3836, 0.7918], ["O", "9b", 0.0827, 0.7046, 0.2837]], "relaxed_in": "r²SCAN", "starting_structure": "a calculated one from the Alexandria database"}, "ground_state": {"method": "r²SCAN", "program": "dft", "energy_above_hull_meV_per_atom": 129}, "notes_on_the_results": {"notes": ["By their coarse meshes of k-points, the list's energies can be several meV off.", "The magnetic order is undecided, since the lowest states are too close to rank with confidence. One of them has opposed spins and no net moment, and the values are for another.", "No state is clearly lower than this one, of those found from seven collinear starts. The list's distances and energies, per magnetic atom, are from rougher runs with fewer k-points, on the structure relaxed from parallel spins. With the full k-points, and relaxed only where that promised a gain, the best other state lies 1.0 meV per magnetic atom higher. One rougher run, whose opposed spins are slight within the atomic spheres, ended 0.5 meV per magnetic atom below parallel spins, and isn't counted among the other states. The atoms that count as magnetic here are half of the Bi and all of the O.", "The majority spin has a gap of 3.16 eV, with the Fermi level within 0.05 eV of its lower edge.", "By the formula's charges, its Bi has a partly filled s shell, so in the real crystal those ions may split into two valences, and have no moments. In our tests the lowest forms of BaBiO₃, SrBiO₃ and BiO₂ had two Bi sites and no moments."]}}